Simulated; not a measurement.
{"formula": "Ba5In", "space_group": "P4/mmm", "property": "plasma frequency and Fermi velocity", "method": {"name": "r²SCAN", "program": "The DFT code and BoltzTraP2 26.3.1", "known_error": "In our tests on 28 metals, its plasma frequencies missed the measured ones by 13% in the median and were mostly too high, most of all in the magnets Fe and FeSn, at 1.7 and 2.6 times the measured."}, "notes": ["BoltzTraP2 interpolated the bands from 272 irreducible k-points. The sums over the Fermi surface are at 300 K, without spin–orbit coupling. The plasma frequency is Drude's, unscreened. All electrons are taken to have one mean free path λ, which isn't calculated. Correlations that make electrons heavier are left out.", "These are the figures of the magnetic order that is given, and can change much with that order."], "caution": "Some of these results are doubtful; see the notes after them.", "values": {"plasma_frequency_eV": 1.63, "rms_fermi_velocity_1e5_m_per_s": 3.82, "resistivity_times_mean_free_path_1e-16_ohm_m2": 82.3, "lowest_plasma_frequency_eV": 0.07, "highest_plasma_frequency_eV": 1.99, "resistivity_times_mean_free_path_along_best_axis_1e-16_ohm_m2": 55.0, "resistivity_times_mean_free_path_along_worst_axis_1e-16_ohm_m2": null}, "structure": {"cell": {"a": 4.276, "c": 19.04}, "sites": [["Ba", "1a", 0, 0, 0], ["Ba", "2g", 0, 0, 0.3924], ["Ba", "2h", 0.5, 0.5, 0.193], ["In", "1d", 0.5, 0.5, 0.5]], "relaxed_in": "r²SCAN", "starting_structure": "a calculated one from the Alexandria database"}, "ground_state": {"method": "r²SCAN", "program": "dft", "energy_above_hull_meV_per_atom": 24, "magnetic_order": "antiferromagnetic"}, "notes_on_the_results": {"notes": ["The plasma frequency is 1.99 eV in the ab plane and 0.07 along c, with a root mean square of 1.63. On their own k-mesh, these sums have 0.40 states per eV and atom at the Fermi level.", "The resistivity times λ is 55.0 × 10⁻¹⁶ Ω m² in the ab plane and 11000 along c, with a harmonic mean of 82.3. A product of over 999 isn't given as a value, since it is only rough, and the k-mesh's noise can make it far too low.", "A plasma frequency under 0.2 eV may be mostly the k-mesh's noise.", "The remaining notes are on the crystal's structure and ground state.", "DFT often gives a metal weak moments that the real one lacks, so this one's may not be real."]}, "run_times": {"this_property": ["r²SCAN single point with band energies, 7 runs (12 atoms, 128 k-points, spin-polarised): from 23 s (bands at 25 k-points) to 3.4 min (bands at 320 k-points) on 16 vCPUs, summing to 11 min.", "BoltzTraP2, band interpolation and Boltzmann transport, 4 runs (12 atoms, 26 bands): from 4 s (25 irreducible k-points) to 7 s (272 irreducible k-points) on 4 vCPUs (AMD EPYC), summing to 22 s.", "Together these used 2.9 vCPU-hours."]}}